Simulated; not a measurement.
{"series": "Ions by the loss of Cl from IrClX, in the gas", "what_changes": "the ligand X", "about": "These values are gathered from the members' own records, and the series may have further members that aren't given here. A pair of members is compared in the methods that have both. The methods disagree on it if two put it in opposite orders, each by more than any stated margin, and it's otherwise too close to tell if one is within that margin. Signs are counted likewise. A percentage is null where the mean size is within the margin. Agreement between methods doesn't show that they're right.", "quantities": [{"quantity": "the threshold at 0 K of dissociative attachment, with the electron on what is lost, in eV", "methods_and_checks": ["A threshold is the least energy that an electron has to bring for the parts at rest, with no barrier or resonance calculated, and a negative one means that the step gives out energy. Single points in PySCF, in a triple-zeta basis with diffuse functions (quadruple zeta for CCSD(T)), on ωB97X-D3(BJ) structures, with a shared spin–orbit shift and, unless the value is vertical, zero-point energy. A member may never have been made. Each ion has the lowest form that any start reached. Other isomers weren't searched for, and may lie lower. Thresholds of attachment aren't checked against measurements."], "members": [{"member": "e⁻ + IrHCl → IrH + Cl⁻ (X = H)", "ωB97M-V": -0.18, "PBE0-D3(BJ)": -0.14, "r²SCAN-D4": -0.09, "B2GP-PLYP-D3(BJ)": -0.18, "CCSD(T)": -0.2}, {"member": "e⁻ + IrMeCl → IrMe + Cl⁻ (X = Me)", "note": "The quartet of IrMeCl lies too close to its doublet to be sure of its spin.", "ωB97M-V": -0.23, "PBE0-D3(BJ)": -0.11, "r²SCAN-D4": -0.11, "B2GP-PLYP-D3(BJ)": -0.22, "CCSD(T)": -0.25}, {"member": "e⁻ + IrFCl → IrF + Cl⁻ (X = F)", "note": "The spin–orbit shift, which is only rough for a transition metal's ions, is 0.35 eV for this value.", "ωB97M-V": 0.47, "PBE0-D3(BJ)": 0.63, "r²SCAN-D4": 0.7, "B2GP-PLYP-D3(BJ)": 0.55, "CCSD(T)": 0.59}, {"member": "e⁻ + IrCl2 → IrCl + Cl⁻ (X = Cl)", "ωB97M-V": 0.33, "PBE0-D3(BJ)": 0.5, "r²SCAN-D4": 0.61, "B2GP-PLYP-D3(BJ)": 0.4, "CCSD(T)": 0.44}, {"member": "e⁻ + IrClBr → IrBr + Cl⁻ (X = Br)", "ωB97M-V": 0.29, "PBE0-D3(BJ)": 0.46, "r²SCAN-D4": 0.59, "B2GP-PLYP-D3(BJ)": 0.35, "CCSD(T)": 0.39}, {"member": "e⁻ + IrCl(NH2) → Ir(NH2) + Cl⁻ (X = NH2, amido)", "note": "The quartet of IrCl(NH2) lies too close to its doublet to be sure of its spin. In the reference determinant of CCSD(T), IrCl(NH2) is a mixture of spins (⟨S²⟩ is 0.91, against 0.75 for a pure doublet), which makes CCSD(T) and B2GP-PLYP-D3(BJ) less sure.", "ωB97M-V": 0.28, "PBE0-D3(BJ)": 0.4, "r²SCAN-D4": 0.52, "B2GP-PLYP-D3(BJ)": 0.27, "CCSD(T)": 0.38}, {"member": "e⁻ + IrCl(OH) → Ir(OH) + Cl⁻ (X = OH, hydroxo)", "ωB97M-V": 0.44, "PBE0-D3(BJ)": 0.55, "r²SCAN-D4": 0.63, "B2GP-PLYP-D3(BJ)": 0.45, "CCSD(T)": 0.44}], "agreement": {"margin": 0.05, "all methods": {"on_each_member's_sign": {"agree": 7, "disagree": 0}, "on_each_pair's_order": {"agree": 14, "disagree": 0, "too_close_to_tell": 7}}, "PBE0-D3(BJ) against ωB97M-V": {"on_each_member's_sign": {"agree": 7, "disagree": 0}, "on_each_pair's_order": {"agree": 15, "disagree": 0, "too_close_to_tell": 6}, "mean_difference": 0.127, "mean_absolute_difference_as_percent_of_the_mean_size": 40.1, "mean_absolute_difference_in_changes_between_members_as_percent_of_their_mean_size": 16.2}, "r²SCAN-D4 against ωB97M-V": {"on_each_member's_sign": {"agree": 7, "disagree": 0}, "on_each_pair's_order": {"agree": 14, "disagree": 0, "too_close_to_tell": 7}, "mean_difference": 0.207, "mean_absolute_difference_as_percent_of_the_mean_size": 65.3, "mean_absolute_difference_in_changes_between_members_as_percent_of_their_mean_size": 29.5}, "B2GP-PLYP-D3(BJ) against ωB97M-V": {"on_each_member's_sign": {"agree": 7, "disagree": 0}, "on_each_pair's_order": {"agree": 15, "disagree": 0, "too_close_to_tell": 6}, "mean_difference": 0.0314, "mean_absolute_difference_as_percent_of_the_mean_size": 10.8, "mean_absolute_difference_in_changes_between_members_as_percent_of_their_mean_size": 13.6}, "CCSD(T) against ωB97M-V": {"on_each_member's_sign": {"agree": 7, "disagree": 0}, "on_each_pair's_order": {"agree": 14, "disagree": 0, "too_close_to_tell": 7}, "mean_difference": 0.0557, "mean_absolute_difference_as_percent_of_the_mean_size": 21.2, "mean_absolute_difference_in_changes_between_members_as_percent_of_their_mean_size": 23.0}}}, {"quantity": "the threshold at 0 K of dissociative ionisation, in eV", "methods_and_checks": ["A threshold is the least energy that an electron has to bring for the parts at rest, with no barrier or resonance calculated, and a negative one means that the step gives out energy. Single points in PySCF, in a triple-zeta basis with diffuse functions (quadruple zeta for CCSD(T)), on ωB97X-D3(BJ) structures, with a shared spin–orbit shift and, unless the value is vertical, zero-point energy. A member may never have been made. Each ion has the lowest form that any start reached. Other isomers weren't searched for, and may lie lower. The check that follows covers only the members that are marked as within it. On 16 measured thresholds of dissociative ionisation (of halomethanes, three hydrides and three carbonyls), ωB97M-V is off by a mean of 0.25 eV (2.1%), which passes the limit of 3% that was set beforehand, as do its trends."], "members": [{"member": "e⁻ + IrHCl → IrH⁺ + Cl + 2 e⁻ (X = H)", "ωB97M-V": 12.22, "PBE0-D3(BJ)": 12.19, "r²SCAN-D4": 12.31, "B2GP-PLYP-D3(BJ)": 12.15, "CCSD(T)": 12.06}, {"member": "e⁻ + IrMeCl → IrMe⁺ + Cl + 2 e⁻ (X = Me)", "note": "The quartet of IrMeCl lies too close to its doublet to be sure of its spin.", "ωB97M-V": 11.65, "PBE0-D3(BJ)": 11.62, "r²SCAN-D4": 11.76, "B2GP-PLYP-D3(BJ)": 11.63, "CCSD(T)": 11.6}, {"member": "e⁻ + IrFCl → IrF⁺ + Cl + 2 e⁻ (X = F)", "ωB97M-V": 13.4, "PBE0-D3(BJ)": 13.49, "r²SCAN-D4": 13.76, "B2GP-PLYP-D3(BJ)": 13.48, "CCSD(T)": 13.49}, {"member": "e⁻ + IrCl2 → IrCl⁺ + Cl + 2 e⁻ (X = Cl)", "ωB97M-V": 12.94, "PBE0-D3(BJ)": 12.98, "r²SCAN-D4": 13.23, "B2GP-PLYP-D3(BJ)": 13.0, "CCSD(T)": 12.99}, {"member": "e⁻ + IrClBr → IrBr⁺ + Cl + 2 e⁻ (X = Br)", "ωB97M-V": 12.77, "PBE0-D3(BJ)": 12.78, "r²SCAN-D4": 12.95, "B2GP-PLYP-D3(BJ)": 12.71, "CCSD(T)": 12.72}, {"member": "e⁻ + IrCl(NH2) → Ir(NH2)⁺ + Cl + 2 e⁻ (X = NH2, amido)", "note": "The quartet of IrCl(NH2) lies too close to its doublet to be sure of its spin. In the reference determinant of CCSD(T), IrCl(NH2) is a mixture of spins (⟨S²⟩ is 0.91, against 0.75 for a pure doublet), which makes CCSD(T) and B2GP-PLYP-D3(BJ) less sure.", "ωB97M-V": 11.91, "PBE0-D3(BJ)": 11.89, "r²SCAN-D4": 12.16, "B2GP-PLYP-D3(BJ)": 11.86, "CCSD(T)": 12.04}, {"member": "e⁻ + IrCl(OH) → Ir(OH)⁺ + Cl + 2 e⁻ (X = OH, hydroxo)", "ωB97M-V": 12.73, "PBE0-D3(BJ)": 12.71, "r²SCAN-D4": 12.93, "B2GP-PLYP-D3(BJ)": 12.68, "CCSD(T)": 12.73}], "agreement": {"margin": 0.05, "all methods": {"on_each_member's_sign": {"agree": 7, "disagree": 0}, "on_each_pair's_order": {"agree": 19, "disagree": 0, "too_close_to_tell": 2}}, "PBE0-D3(BJ) against ωB97M-V": {"on_each_member's_sign": {"agree": 7, "disagree": 0}, "on_each_pair's_order": {"agree": 20, "disagree": 0, "too_close_to_tell": 1}, "mean_difference": 0.00571, "mean_absolute_difference_as_percent_of_the_mean_size": 0.3, "mean_absolute_difference_in_changes_between_members_as_percent_of_their_mean_size": 6.7}, "r²SCAN-D4 against ωB97M-V": {"on_each_member's_sign": {"agree": 7, "disagree": 0}, "on_each_pair's_order": {"agree": 20, "disagree": 0, "too_close_to_tell": 1}, "mean_difference": 0.211, "mean_absolute_difference_as_percent_of_the_mean_size": 1.7, "mean_absolute_difference_in_changes_between_members_as_percent_of_their_mean_size": 15.8}, "B2GP-PLYP-D3(BJ) against ωB97M-V": {"on_each_member's_sign": {"agree": 7, "disagree": 0}, "on_each_pair's_order": {"agree": 20, "disagree": 0, "too_close_to_tell": 1}, "mean_difference": -0.0157, "mean_absolute_difference_as_percent_of_the_mean_size": 0.4, "mean_absolute_difference_in_changes_between_members_as_percent_of_their_mean_size": 9.2}, "CCSD(T) against ωB97M-V": {"on_each_member's_sign": {"agree": 7, "disagree": 0}, "on_each_pair's_order": {"agree": 19, "disagree": 0, "too_close_to_tell": 2}, "mean_difference": 0.00143, "mean_absolute_difference_as_percent_of_the_mean_size": 0.6, "mean_absolute_difference_in_changes_between_members_as_percent_of_their_mean_size": 15.9}}}, {"quantity": "the threshold at 0 K of dissociative attachment, with the electron on what remains, in eV", "methods_and_checks": ["A threshold is the least energy that an electron has to bring for the parts at rest, with no barrier or resonance calculated, and a negative one means that the step gives out energy. Single points in PySCF, in a triple-zeta basis with diffuse functions (quadruple zeta for CCSD(T)), on ωB97X-D3(BJ) structures, with a shared spin–orbit shift and, unless the value is vertical, zero-point energy. A member may never have been made. Each ion has the lowest form that any start reached. Other isomers weren't searched for, and may lie lower. Thresholds of attachment aren't checked against measurements."], "members": [{"member": "e⁻ + IrHCl → IrH⁻ + Cl (X = H)", "note": "ωB97M-V is 0.37 eV from CCSD(T) for this value, so the main value is unsure. In the reference determinant of B2GP-PLYP-D3(BJ), IrH⁻ is a mixture of spins (⟨S²⟩ is 1.06, against 0.75 for a pure doublet), which makes B2GP-PLYP-D3(BJ) less sure.", "ωB97M-V": 2.27, "PBE0-D3(BJ)": 2.19, "r²SCAN-D4": 2.18, "B2GP-PLYP-D3(BJ)": 2.16, "CCSD(T)": 1.9}, {"member": "e⁻ + IrMeCl → IrMe⁻ + Cl (X = Me)", "note": "The quartet of IrMeCl lies too close to its doublet to be sure of its spin. In the reference determinant of B2GP-PLYP-D3(BJ), IrMe⁻ is a mixture of spins (⟨S²⟩ is 0.98, against 0.75 for a pure doublet), which makes B2GP-PLYP-D3(BJ) less sure.", "ωB97M-V": 2.39, "PBE0-D3(BJ)": 2.33, "r²SCAN-D4": 2.36, "B2GP-PLYP-D3(BJ)": 2.25, "CCSD(T)": 2.06}, {"member": "e⁻ + IrFCl → IrF⁻ + Cl (X = F)", "ωB97M-V": 2.45, "PBE0-D3(BJ)": 2.42, "r²SCAN-D4": 2.49, "B2GP-PLYP-D3(BJ)": 2.3, "CCSD(T)": 2.21}, {"member": "e⁻ + IrCl2 → IrCl⁻ + Cl (X = Cl)", "note": "The doublet of IrCl⁻ lies too close to its quartet to be sure of its spin.", "ωB97M-V": 2.16, "PBE0-D3(BJ)": 2.18, "r²SCAN-D4": 2.24, "B2GP-PLYP-D3(BJ)": 2.03, "CCSD(T)": 1.97}, {"member": "e⁻ + IrClBr → IrBr⁻ + Cl (X = Br)", "note": "The doublet of IrBr⁻ lies too close to its quartet to be sure of its spin.", "ωB97M-V": 2.04, "PBE0-D3(BJ)": 2.07, "r²SCAN-D4": 2.14, "B2GP-PLYP-D3(BJ)": 1.92, "CCSD(T)": 1.86}, {"member": "e⁻ + IrCl(NH2) → Ir(NH2)⁻ + Cl (X = NH2, amido)", "note": "The quartet of IrCl(NH2) lies too close to its doublet to be sure of its spin. In the reference determinant of CCSD(T), IrCl(NH2) is a mixture of spins (⟨S²⟩ is 0.91, against 0.75 for a pure doublet), which makes CCSD(T) and B2GP-PLYP-D3(BJ) less sure. Its own record has more doubts.", "ωB97M-V": 2.98, "PBE0-D3(BJ)": 3.0, "r²SCAN-D4": 3.14, "B2GP-PLYP-D3(BJ)": 2.87, "CCSD(T)": 2.8}, {"member": "e⁻ + IrCl(OH) → Ir(OH)⁻ + Cl (X = OH, hydroxo)", "note": "The doublet of Ir(OH)⁻ lies too close to its quartet to be sure of its spin.", "ωB97M-V": 2.86, "PBE0-D3(BJ)": 2.84, "r²SCAN-D4": 2.89, "B2GP-PLYP-D3(BJ)": 2.71, "CCSD(T)": 2.59}], "agreement": {"margin": 0.05, "all methods": {"on_each_member's_sign": {"agree": 7, "disagree": 0}, "on_each_pair's_order": {"agree": 18, "disagree": 1, "too_close_to_tell": 2}}, "PBE0-D3(BJ) against ωB97M-V": {"on_each_member's_sign": {"agree": 7, "disagree": 0}, "on_each_pair's_order": {"agree": 20, "disagree": 0, "too_close_to_tell": 1}, "mean_difference": -0.0171, "mean_absolute_difference_as_percent_of_the_mean_size": 1.5, "mean_absolute_difference_in_changes_between_members_as_percent_of_their_mean_size": 12.3}, "r²SCAN-D4 against ωB97M-V": {"on_each_member's_sign": {"agree": 7, "disagree": 0}, "on_each_pair's_order": {"agree": 19, "disagree": 1, "too_close_to_tell": 1}, "mean_difference": 0.0414, "mean_absolute_difference_as_percent_of_the_mean_size": 3.1, "mean_absolute_difference_in_changes_between_members_as_percent_of_their_mean_size": 24.1}, "B2GP-PLYP-D3(BJ) against ωB97M-V": {"on_each_member's_sign": {"agree": 7, "disagree": 0}, "on_each_pair's_order": {"agree": 20, "disagree": 0, "too_close_to_tell": 1}, "mean_difference": -0.13, "mean_absolute_difference_as_percent_of_the_mean_size": 5.3, "mean_absolute_difference_in_changes_between_members_as_percent_of_their_mean_size": 5.0}, "CCSD(T) against ωB97M-V": {"on_each_member's_sign": {"agree": 7, "disagree": 0}, "on_each_pair's_order": {"agree": 19, "disagree": 1, "too_close_to_tell": 1}, "mean_difference": -0.251, "mean_absolute_difference_as_percent_of_the_mean_size": 10.3, "mean_absolute_difference_in_changes_between_members_as_percent_of_their_mean_size": 21.6}}}]}